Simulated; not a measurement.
{"formula": "Lu2Sn2O7", "space_group": "Fd-3m", "property": "point defect", "of": {"defect": "Al on Sn's site"}, "method": {"name": "r²SCAN supercell at one k-point, searched from several starting structures in PBEsol, relaxed in VASP, given its energies by single points in our DFT code, corrected for its size, and set against HSE06's band edges", "program": "VASP 6.6.1 for the supercells' structures, with our DFT code for their energies, our DFT code for the band edges and the permittivity, and pydefect 0.10.1 for the correction", "known_error": "Twenty-four acceptors' levels were 0.26 eV from measured ones on average, and mostly too deep, and localised holes were up to 0.8 eV too deep; formation energies were 0.5 eV off for Schottky and Frenkel pairs, nearly all in halides, and a like calculation of neutral oxygen vacancies was 0.8 eV off. All those tests but the oxygen vacancies' had VASP's energies for the supercells, and not our DFT code's. The cells weren't relaxed again in our DFT code, which would usually change the energies only slightly. A capture's relaxation and emission peak are more sensitive to that."}, "notes": ["The remaining notes are on the crystal's structure and ground state.", "The gap in r²SCAN is typically 20 to 30% too narrow, by our tests."], "caution": "Some of these results are doubtful; see the notes after them.", "values": {"host_band_gap_eV": 4.42, "stable_charges": null, "transition_levels": [{"charges": "+2/0", "above_valence_band_eV": null, "below_conduction_band_eV": null}, {"charges": "0/-1", "above_valence_band_eV": null, "below_conduction_band_eV": null}], "formation_energy_with_fermi_level_at_valence_band_top_eV": {"+2": null, "+1": null, "0": 1.83, "-1": 2.79}, "formation_energy_with_fermi_level_in_mid_gap_eV": 0.59, "growth_for_these_energies": {"favours_the_defect": "most", "chemical_potentials_from_elements_at_0_K_eV": {"Al": -6.79, "Sn": -3.51}, "in_equilibrium_with": ["O₂ gas at 1000 K and 1 bar", "solid Lu₂O₃ from the Materials Project", "solid Lu₃Al₅O₁₂ from the Materials Project"]}, "unpaired_electrons": {"+2": null, "0": 1, "-1": 0}, "capture_of_a_carrier": {"charge_before": 0, "captures": "electron", "zero_phonon_line_eV": 3.46, "relaxation_energy_eV": 1.21, "mean_phonon_energy_meV": 52, "huang_rhys_factor": 23.2, "classical_barrier_to_nonradiative_capture_eV": 1.04, "emission_peak_if_radiative_eV": 2.24, "emission_width_at_300_K_eV": 0.68}}, "structure": {"origin_choice": 2, "cell": {"a": 10.3}, "sites": [["Lu", "16c", 0, 0, 0], ["Sn", "16d", 0.5, 0.5, 0.5], ["O", "8a", 0.125, 0.125, 0.125], ["O", "48f", 0.4098, 0.125, 0.125]], "relaxed_in": "r²SCAN", "starting_structure": "a calculated one from the Materials Project"}, "ground_state": {"method": "r²SCAN", "program": "our DFT code", "energy_above_hull_meV_per_atom": 0, "magnetic_order": "none"}, "notes_on_the_results": {"notes": ["Charges from +3 to −1 were calculated, in a supercell of 88 atoms whose images lie 10.3 Å apart. There, at one mean-value k-point, away from Γ, VASP relaxed 17 defect structures with PBEsol, and then, with r²SCAN, the best at each charge that the defect held. A relaxation stops, often at its first step in the second functional, once it is predicted to gain under 4 meV more in the first or 8 meV in the second, and that gain is counted. One that runs out of steps may have up to 50 meV left. The size correction (after Kumagai and Oba) uses a static permittivity of 21.", "Aligned by the mean electrostatic potential, HSE06's valence-band top lies 0.72 eV below r²SCAN's, and its conduction-band bottom 0.21 eV above r²SCAN's, whose gap is 3.49 eV with the supercell's settings. These values leave out spin–orbit coupling, which narrows the ground state's gap by 0.02 eV. Unless it is said below, a deep level stays put while those edges move, so its depth changes by that edge's shift.", "The formation energies and levels are from single points in our DFT code with r²SCAN, at the same k-point, on the structures that VASP relaxed: the perfect cell's and the defect's at charges of +3, +2, +1, 0 and −1, and also as the trapped hole distorts it. The elements' energies are our DFT code's too, as the chemical potentials are. The structures, the spins, the orbitals that decide which states count and the relaxation that follows a capture are VASP's. So are r²SCAN's own gap and band edges above, and the energy by which the perfect crystal traps a carrier, which therefore compares only roughly with the energies here.", "At the level (0/−1) the hole is localised on a single O (one with 1 Al, 2 Lu and 1 Sn neighbours). Its energy is taken from the orbital that it empties, in the distorted cell with that orbital filled, since r²SCAN would spread it out, and moves with the valence-band top from r²SCAN to HSE06.", "At a charge of −1, it has 6 O at 1.93 Å, where Sn had 6 O at 2.04 Å. At a charge of +2, with one unpaired electron and 65% of the atoms' spin on two O, it has 6 O at 1.78 to 2.03 Å, where Sn had 6 O at 2.04 Å, and lies 0.4 Å off the site, and one O atom has moved 1.2 Å off its site, and two O have formed a bond of 1.46 Å. At a charge of 0 the defect has the localised hole. 67% of its orbital is on one O, with 7% on another O nearby. The first O's bond to Al, of 1.93 Å, shortens by 0.02 Å, its bond to Sn, of 2.04 Å, lengthens by 0.04 Å, and its 2 bonds to Lu, of 2.41 to 2.46 Å, lengthen by 0.37 Å. The O moves 0.27 Å relative to those neighbours.", "At a charge of 0 the defect can capture an electron from the conduction-band bottom, which frees 3.46 eV. The atoms then move, by 4.8 amu^½ Å in mass-weighted distance, and give 1.21 eV to phonons, so the emission peaks at 2.24 eV. Of that relaxation, 0.39 eV is the correction for the cell's size, mostly for the ions' polarisation beyond it. The motion and its forces are only those within the cell. By the forces that set off that motion, the phonons' mean energy is 52 meV, and so the Huang–Rhys factor is 23. That makes the band 0.59 eV wide at half its height in the cold, and 0.68 eV at 300 K. The two states' parabolas cross 1.0 eV up, which is the classical barrier to capture without light. Any error in HSE06's gap passes into these energies. Stiff modes rule the phonons' mean energy, so the Huang–Rhys factor is a lower bound. In our tests in GaN, this method's emission peaks were 0.15 to 0.9 eV too low.", "By this method a hole also traps itself in the perfect crystal, by 0.39 eV, so no more than the rest of its depth binds it to the defect.", "O₂ is taken as no richer than at 1000 K and 1 bar, and all else is at 0 K. With the Fermi level less than 1.62 eV below the conduction-band bottom its energy is below zero, so it would form until it had pushed the Fermi level back.", "Only the nearest neighbours are listed, so longer bonds may be left out. HSE06 often makes so wide a gap too narrow, by a few tenths of an eV or, in the widest, by over 2 eV, so levels may lie further from one edge or both than is given, and one just inside the true gap may be missed. The edges' error also passes into the formation energies of charged states, and of those with a shallow or localised carrier.", "With two or more holes, this defect may have a lower structure than the search found, since two O atoms can then bond, and not every pair was tried. So the values that this is likeliest to change aren't given, and the others are for the structures that were found."]}, "run_times": {"this_property": ["Our DFT code, r²SCAN single point, 8 runs: from 11 s (22 atoms, 4×4×4 k-mesh) to 1.7 min (88 atoms, 1 k-point, spin-polarised, charged cell) on 4 vCPUs, summing to 6.9 min.", "Our DFT code, HSE06 single point (22 atoms, 3×3×3 k-mesh): 21 s on 16 vCPUs (AMD EPYC).", "Our DFT code, r²SCAN single point with band energies, 2 runs (22 atoms, 4×4×4 k-mesh): 11 s (bands at 4 k-points) and 13 s (bands at 14 k-points) on 4 vCPUs.", "Our DFT code, r²SCAN DFPT Γ-point phonons, permittivity and Born charges with their ground state (22 atoms, 4×4×4 k-mesh, further k-points of its own for the field's response): 65 s on 16 vCPUs (AMD EPYC).", "pydefect, finite-size charge corrections, 25 runs: 2 to 4 s each on 4 vCPUs, summing to 66 s.", "Its runs, timed or not, include those on the perfect crystal, and any on an element, but not those behind its hull of competing phases."]}}